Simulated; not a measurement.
{"formula": "Cu2FeOCl2", "space_group": "Cmc2_1", "property": "refractive index and optical absorption", "method": {"name": "r²SCAN+U by independent particles, moved to HSE06's gap, without excitons, local fields, phonons or spin–orbit coupling", "program": "dft", "known_error": "We have no test on magnets, and in our tests on 54 other crystals with direct gaps over 1.2 eV, it missed the refractive index measured below the gap by 3% on average."}, "notes": ["The onsets share the error of HSE06's gap. In our tests on 44 magnetic insulators of 3d metals, HSE06 missed the measured gap, mostly an edge of absorption, by 0.7 eV on average, and was usually too wide.", "The remaining notes are on the crystal's structure and ground state.", "r²SCAN binds monovalent Cu in oxides too weakly against divalent Cu and the metal, by about 0.1 eV for each Cu atom in our test against measurement. So it makes Cu₂O unstable against CuO and Cu, though the real one is stable. r²SCAN binds monovalent Cu in halides too weakly against divalent Cu and the metal, by 0.3 to 0.5 eV for each Cu atom in our tests against measurement. So it makes the real CuCl, CuBr and CuI unstable, and halides with less Cu too stable.", "In our tests on five chlorides and bromides, the gap in r²SCAN with a U was up to 1.5 eV too narrow.", "r²SCAN+U can choose the wrong magnetic order, or give one to a crystal that really has none."], "caution": "Some of these results are doubtful; see the notes after them.", "values": {"refractive_index_at_long_wavelengths": 2.06, "electronic_permittivity": 4.25, "refractive_index_at_589_nm": 2.15, "refractive_index_at_589_nm_by_polarisation": {"along a": 2.12, "along b": 2.17, "along c": 2.16}, "birefringence_at_long_wavelengths": 0.036, "birefringence_at_589_nm": 0.046, "abbe_number": null, "onset_of_direct_absorption_at_1_per_μm_eV": 2.87, "onset_above_band_gap_eV": 0.39, "onset_of_direct_absorption_at_10_per_μm_eV": 3.98, "direct_absorption_at_589_nm_per_μm": 0, "efficiency_of_an_ideal_solar_cell_0.5_μm_thick_by_direct_absorption_percent": 5.5}, "structure": {"cell": {"a": 10.763, "b": 6.208, "c": 6.063}, "sites": [["Cu", "8b", 0.1207, 0.1959, 0], ["Fe", "4a", 0, 0.3973, 0.5132], ["O", "4a", 0, 0.3536, 0.8236], ["Cl", "8b", 0.1673, 0.1633, 0.3604]], "relaxed_in": "r²SCAN+U (U = 2.5 eV on Fe)", "starting_structure": "a calculated one from the Alexandria database"}, "ground_state": {"method": "r²SCAN+U", "program": "dft", "energy_above_hull_meV_per_atom": 140, "magnetic_order": "antiferromagnetic"}, "notes_on_the_results": {"notes": ["Every transition is moved up by 1.32 eV, which makes the least direct gap 2.51 eV, as in HSE06. The band gap in HSE06 is 2.49 eV, and without phonons nothing is absorbed between the two.", "The transition across r²SCAN+U's least direct gap, at Γ, is forbidden or nearly so: its Kane energy 2|p|²/m is under 0.01 eV. No transition at that point up to 3.0 eV higher has a mean Kane energy of 1 eV.", "Direct absorption that is under 1 per μm, but can still matter in a thick piece, begins at the least direct gap of 2.51 eV.", "Some polarisation reaches 1 per μm at 2.79 eV, and at 2.96 eV all of them do, a spread of 0.16 eV. By axis, it is first reached at 2.79 eV along a, 2.96 eV along b and 2.89 eV along c.", "Up to 10 eV, the mean ε₂, smoothed by 0.1 eV, has peaks of 2.9 at 4.3 eV and 3.9 at 7.9 eV.", "The mean index rises by 0.0826 from 656 to 486 nm, for an Abbe number of 13.9, which doesn't count, since the crystal absorbs at or near those wavelengths.", "Sunlight (AM1.5G) offers 6.3 mA/cm² above the band gap of 2.49 eV, of which a film 500 nm thick on a mirror, with no reflection at its front, absorbs 2.8. With only the radiative loss of a perfect absorber with that gap, a film's efficiency would be 5.5%. That is as uncertain as the absorption near the edge.", "The shift exceeds the gap that it corrects, so the strength of the absorption near the edge is uncertain. Where that absorption is strong, the index is uncertain too, even at long wavelengths. In a magnet one shift for all transitions is crude, and those within an ion's own shell, which colour many such crystals, are missing."]}, "run_times": {"this_property": ["HSE06 single point with band energies (12 atoms, 36 k-points, bands at 3 k-points, spin-polarised): 1.9 min on 16 vCPUs (Intel Xeon).", "r²SCAN+U single point with independent-particle optics (12 atoms, 200 k-points, 100-point k-mesh for the optics, 126 bands, k·p interpolation between the k-points, spin-polarised): 87 s on 16 vCPUs (Intel Xeon).", "r²SCAN+U single point with independent-particle optics (12 atoms, 200 k-points, 1 k-point for the optics, 27 empty bands, spin-polarised): 92 s on 16 vCPUs (Intel Xeon).", "Together these used 78 vCPU-minutes."]}}